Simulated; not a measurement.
{"reaction": "GeH2(PMe3) → GeH2 + PMe3", "what": "Loss of PMe3 from dihydrido(trimethylphosphine)germanium as a neutral molecule, in the gas", "ligands": {"PMe3": "trimethylphosphine"}, "about": "Each species is calculated as one uncharged molecule in vacuum, in its lowest form found, whatever its form in a real solid, liquid or vapour. Molecules are chosen to fill series, and some have never been made.", "series": ["Loss of PMe3 from MH2(PMe3) as a neutral molecule, in the gas", "Loss of L from GeH2L as a neutral molecule, in the gas"], "method": {"program": "The DFT code, in Gaussian basis sets, with all electrons and scalar relativity (X2C).", "structures": "Shapes, conformers and spins were searched with the learned potential OrbMol-v2. The lowest few of each spin were then relaxed in PBE0-D3(BJ), which also gave the harmonic vibrations. That used x2c-TZVPPall on C and H, and the energies' basis on other atoms.", "energies": "Single points on those structures, each with a search for lower electronic states, in x2c-TZVPPall (quadruple zeta from K on) with added diffuse functions, and with no counterpoise correction. Open shells are unrestricted, and so is a singlet where that lowers it. Each species has the spin that is lowest in ωB97M-V, which is the main method. ωB97M(2) is a double hybrid.", "CCSD(T)": "On restricted Hartree–Fock orbitals, in x2c-TZVPPall, plus MP2's change on going to x2c-QZVPPall with added diffuse functions. Hf to Hg instead have cc-pwCVTZ-PP and cc-pwCVQZ-PP, with core potentials. The valence is correlated, with any shells just under it, and the rest is frozen. It isn't extrapolated to a complete basis.", "thermal_terms": "An ideal gas at 1 bar, of rigid rotors with PBE0-D3(BJ)'s unscaled harmonic vibrations. The entropy of modes under about 100 cm⁻¹ is damped by Grimme's formula. Only one conformer counts, so entropies and free energies of floppy molecules are rough. All the methods share these terms, and the spin–orbit shift.", "charges_and_bond_orders": "Intrinsic charges and spin populations come from the DFT code's own form of intrinsic atomic orbitals, and bond orders are Wiberg–Mayer indices in similar orbitals.", "spin_orbit_coupling": "Only degenerate radicals' first-order lowering is counted, from their PBE0 orbitals, or for a free atom from the DFT code's built-in PBE atom."}, "check_against_measurements": "This reaction counts as unchecked, as the check had too few cases like it. On 25 measured binding enthalpies of neutral ligands (mostly CO on transition metals, and amines and ethers on group 13), ωB97M-V is off by a mean of 13 kJ/mol (12%), and misses the marks that were set beforehand.", "check_of_the_search": "Of 139 random reactions that were searched again, with 2.5 times the effort and other random starts, 0 of 263 species and 2 of 32 saddles came out over 4 kJ/mol lower. The largest fall in a barrier was 41 kJ/mol (13%). The reaction enthalpies moved by a mean of 0.1 kJ/mol (0.04%). That leaves out 1 whose repeat hadn't ended.", "products_less_reactants": {"enthalpy_at_298_K_kJ_per_mol": {"ωB97M-V": 134.9, "PBE0-D3(BJ)": 159.0, "r²SCAN-D4": 164.6, "ωB97M(2)": 142.1, "CCSD(T)": 138.9}, "agreement": "The 5 values agree on its sign. They span 30 kJ/mol, or 22% of ωB97M-V's.", "its_parts_kJ_per_mol": {"ωB97M-V electronic energy": 144.3, "spin–orbit shift": 0.0, "PBE0-D3(BJ) zero-point energy": -11.5, "heating to 298 K": 2.2}, "PBE0-D3(BJ)_entropy_at_298_K_J_per_mol_K": 140, "ωB97M-V_Gibbs_energy_at_1_bar_kJ_per_mol": {"298 K": 93, "500 K": 65, "700 K": 37}, "D3(BJ)_dispersion's_part_of_PBE0's_value_kJ_per_mol": 12.7}, "the_broken_bond_in_PBE0-D3(BJ)": {"ligand": "PMe3", "distances_Å": {"Ge–P": 2.367}, "bond_order": 0.86, "relaxed_force_constant_N_per_m": 122, "ligand's_intrinsic_charge_e": 0.49, "ligand's_Bader_charge_e": 0.21, "electronic_energy_to_part_the_unrelaxed_fragments_kJ_per_mol": 176, "their_relaxation_afterwards_kJ_per_mol": {"the rest": 0, "the ligand": -9}}, "ceilings_on_the_rate": {"method": "A rough ceiling, as no path was searched: the equilibrium constant, times the rate at which the two products would rejoin if every collision of hard spheres 5 Å across did so, and at most kT/h. A barrier to rejoining, a change of spin or the need to line up makes the real rate lower, perhaps by powers of ten. It's the forward rate alone, in the high-pressure limit, so a small molecule at a reactor's pressure can be far slower, and a surface far faster. The rates aren't checked against measurements, and an error of 10 kJ/mol changes one 8-fold at 300 °C. The methods share their entropies, whose error can be tenfold too, and isn't in the spread.", "200 °C": {"log10_of_the_rate_per_s": {"ωB97M-V": 2.2, "PBE0-D3(BJ)": -0.4, "r²SCAN-D4": -1.0, "ωB97M(2)": 1.4, "CCSD(T)": 1.8}, "spread_across_methods_in_powers_of_ten": 3.3, "in_ωB97M-V": {"set_by": "the products' parting", "ΔH_kJ_per_mol": 133, "log10_of_the_prefactor_of_exp(−ΔH/RT)_per_s": 17.0}}, "300 °C": {"log10_of_the_rate_per_s": {"ωB97M-V": 4.8, "PBE0-D3(BJ)": 2.6, "r²SCAN-D4": 2.1, "ωB97M(2)": 4.1, "CCSD(T)": 4.4}, "spread_across_methods_in_powers_of_ten": 2.7, "in_ωB97M-V": {"set_by": "the products' parting", "ΔH_kJ_per_mol": 132, "log10_of_the_prefactor_of_exp(−ΔH/RT)_per_s": 16.8}}, "400 °C": {"log10_of_the_rate_per_s": {"ωB97M-V": 6.6, "PBE0-D3(BJ)": 4.7, "r²SCAN-D4": 4.3, "ωB97M(2)": 6.0, "CCSD(T)": 6.3}, "spread_across_methods_in_powers_of_ten": 2.3, "in_ωB97M-V": {"set_by": "the products' parting", "ΔH_kJ_per_mol": 131, "log10_of_the_prefactor_of_exp(−ΔH/RT)_per_s": 16.7}}}, "species": [{"species": "GeH2(PMe3)", "name": "dihydrido(trimethylphosphine)germanium", "formula": "C3H11GeP", "spin": "singlet", "starts_relaxed": {"by the learned potential": 40, "by DFT, until clearly higher": 1}, "in_PBE0-D3(BJ)": {"bonds_to_the_centre": [{"ligand": "H", "count": 2, "distances_Å": {"Ge–H": 1.593}, "bond_order": 0.95, "relaxed_force_constant_N_per_m": 196, "ligand's_intrinsic_charge_e": -0.12}, {"ligand": "PMe3", "count": 1, "distances_Å": {"Ge–P": 2.367}, "bond_order": 0.86, "relaxed_force_constant_N_per_m": 122, "ligand's_intrinsic_charge_e": 0.49}], "angles_degrees": {"H–Ge–H": [93], "H–Ge–P": [85]}, "centre's_charge_e": {"intrinsic": -0.24, "Bader": 0.6}, "dipole_moment_D": 5.22, "highest_filled_level_eV": -5.64, "orbital_gap_eV": 5.15, "zero_point_energy_kJ_per_mol": 335.4, "entropy_at_298_K_J_per_mol_K": 396, "strongest_harmonic_infrared_bands_[cm⁻¹,km/mol]": [[586, 89], [961, 51], [974, 110], [1853, 254], [1863, 307]], "atoms_Å": "Ge 0.000 0.000 0.000; H 0.756 0.221 -1.384; H -1.260 0.855 -0.470; C -2.483 -2.446 -0.199; P -1.070 -1.785 -1.128; C -1.740 -1.486 -2.790; C 0.025 -3.216 -1.349; H -2.146 -2.756 0.790; H -2.936 -3.296 -0.713; H -3.227 -1.658 -0.076; H -2.475 -0.684 -2.731; H -2.204 -2.384 -3.204; H -0.930 -1.157 -3.440; H -0.494 -4.046 -1.830; H 0.878 -2.919 -1.961; H 0.398 -3.534 -0.375"}}, {"species": "GeH2", "name": "germylene", "formula": "H2Ge", "spin": "singlet", "spins_tried": ["singlet", "triplet"], "starts_relaxed": {"by the learned potential": 18, "by DFT, until clearly higher": 6}, "in_PBE0-D3(BJ)": {"bonds_to_the_centre": [{"ligand": "H", "count": 2, "distances_Å": {"Ge–H": 1.589}, "bond_order": 0.99, "relaxed_force_constant_N_per_m": 214, "ligand's_intrinsic_charge_e": -0.1}], "angles_degrees": {"H–Ge–H": [91]}, "centre's_charge_e": {"intrinsic": 0.2, "Bader": 0.81}, "dipole_moment_D": 0.24, "highest_filled_level_eV": -6.96, "orbital_gap_eV": 3.93, "zero_point_energy_kJ_per_mol": 28.4, "entropy_at_298_K_J_per_mol_K": 220, "strongest_harmonic_infrared_bands_[cm⁻¹,km/mol]": [[932, 56], [1906, 318], [1917, 357]], "atoms_Å": "Ge 0.000 0.000 0.000; H 1.074 0.072 -1.170; H 0.936 -0.985 0.825"}}, {"species": "PMe3", "name": "trimethylphosphine", "formula": "C3H9P", "smiles": "CP(C)C", "spin": "singlet"}], "run_times": ["search over shapes, conformers and spins, with the learned potential OrbMol-v2, 3 runs (3 to 16 atoms): 16 to 93 s each on 4 vCPUs (AMD EPYC).", "PBE0-D3(BJ) relaxations and vibrations, in the DFT code (16 atoms): 97 s on 8 vCPUs (AMD EPYC).", "single points in four functionals, with PBE0's charges and bond orders, in the DFT code (16 atoms): 74 s on 8 vCPUs (AMD EPYC).", "PBE0-D3(BJ) relaxations and vibrations, in the DFT code, 2 runs (3 to 13 atoms): 23 to 26 s each on 4 vCPUs (AMD EPYC).", "single points in four functionals, with PBE0's charges and bond orders, in the DFT code, 2 runs (3 to 13 atoms): 13 to 56 s each on 4 vCPUs (AMD EPYC).", "CCSD(T) in a triple-zeta basis, and MP2 in a quadruple-zeta one, in the DFT code, 2 runs (13 to 16 atoms): 18 to 94 s each on 16 vCPUs (AMD EPYC).", "CCSD(T) in a triple-zeta basis, and MP2 in a quadruple-zeta one, in the DFT code (3 atoms): 5 s on 4 vCPUs (AMD EPYC).", "PBE0-D3(BJ) single points of the two unrelaxed fragments, in the DFT code (3 atoms): 10 s on 4 vCPUs (AMD EPYC)."]}